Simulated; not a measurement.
{"material": "PbZrO₃/PbHfO₃ on PbZrO₃(001)", "family": "junctions of perovskite oxides", "design": {"substrate": "PbZrO3", "face": "001", "first": "PbZrO3", "second": "PbHfO3"}, "junction": "PbZrO₃/PbHfO₃ on PbZrO₃(001)", "structure": "perovskite", "substrate": "PbZrO₃", "face": "(001)", "method": {"program": "dft", "version": "0.2.0 for most permittivities and relaxations of superlattices", "settings": "PAW at 520 eV. Each layer is relaxed in r²SCAN as a strained bulk crystal. Its band edges are those of a dielectric-dependent hybrid, which is PBE0 with its share of exact exchange set once to the inverse of the layer's electronic permittivity in r²SCAN. r²SCAN adds the shifts from a finer k-mesh and from spin–orbit coupling. The potentials at the atoms of an r²SCAN superlattice line up the two layers, whose middles are held while the interfaces relax, and the barriers are the mean of its two interfaces'."}, "check_against_measurements": {"summary": "The barrier for holes was compared with five measured junctions (Schafranek et al., 2011; Treske et al., 2015; Baniecki et al., 2017; Kim et al., 2019; Hoffmann et al., 2026), which are too few for a verdict. Two of the five are photoemission values that their authors think 0.3 and 0.4 eV too small, and two more junctions were left out since laboratories disagree. Its mean error was 0.58 eV in a value, more than the measured values' mean size of 0.34 eV, and 0.43 eV in a change between two junctions, which beats predicting no change (0.73 eV) only through one of the five. Two barriers calculated as 1.1 eV were measured as 0.16 and 0.30 eV, and one calculated as −0.54 eV as 0.15 eV. HSE06, which hadn't been chosen beforehand, did better on the same five, with 0.37 eV in a value and 0.16 eV in a change. The barrier for electrons did worse than predicting no change, with a mean error of 1.2 eV on six junctions, whose values were derived from valence offsets and gaps, or from tunnelling fits that their authors call underestimates (Kim et al., 2017 and 2019; Cho et al., 2021). Alloys and the gaps are unchecked.", "properties": {"barrier for holes": {"bar": "missed, with too few cases, an error in a change of 0.43 eV, against a bar of 0.35 and 0.73 for predicting no change, and an error in a value of 0.58 eV, against a bar of 0.17", "least_change_taken_as_resolved": "0.75 eV"}}, "failed": {"barrier for electrons": "an error in a change of 0.83 eV, against a bar of 0.13 and 0.27 for predicting no change"}}, "warnings": "An alloy is one small ordered cell, the interfaces are undoped, and the atoms don't vibrate. Whether a layer could be grown, or would relax its strain, separate or take another structure, is untested. Each bulk layer keeps a centre of inversion, so a ferroelectric is calculated unpolarised. The superlattice's free planes can polarise. In five junctions with a titanate, barring their moves in the plane changed the r²SCAN line-up by up to 0.05 eV. Relaxed in the DFT code's r²SCAN, eleven alloys' lattice constants lay from 0.1% below to 0.8% above the interpolated ones, so an alloy's strains can be out by that much. Two B cations in equal amounts are in rock-salt order, whose gap may be far from a random alloy's. The layers share an AO plane at one interface and a BO₂ plane at the other, and the barriers are the mean of the two. Those planes leave no charge even where the cations' valences differ, so any electron gas is left out.", "definitions": "The barrier for electrons is the second layer's conduction edge less the first's, and that for holes is the first's valence edge less the second's. Of the four methods, the last is the result, and the only one that the check against measurements speaks of. The substrate only sets the lattice in the plane. Strain is positive under tension, against a lattice that in an alloy is interpolated linearly between calculated ones.", "barriers_from_the_first_layer_into_the_second_eV": {"r²SCAN": {"electrons": -0.144, "holes": -0.057}, "HSE06": {"electrons": -0.156, "holes": -0.062}, "dielectric-dependent hybrid": {"electrons": -0.135, "holes": -0.048}, "that hybrid with spin–orbit coupling": {"electrons": -0.149, "holes": -0.047}}, "calculated_alignment": "between straddling and staggered, as one barrier is under 0.1 eV", "layers": [{"material": "PbZrO₃", "is_an_ordered_model_of_an_alloy": false, "strains_along_the_cell_vectors_in_the_plane_percent": [0.0, 0.0], "principal_strains_in_the_plane_percent": [0.0, 0.0], "strain_along_the_growth_percent": -0.1, "mean_bonds_A": {"Zr–O": 2.107}, "mean_B_O_B_angles_degrees": {"in the plane": 157.4, "across the plane": 157.4}, "electronic_permittivity_r2scan": 5.93, "share_of_exact_exchange": 0.169, "orbitals_of_the_edges_r2scan": {"valence": {"O 2p": 0.764, "Pb 6s": 0.226, "Pb 6p": 0.005}, "conduction": {"O 2s": 0.13, "O 2p": 0.056, "Zr 4s": 0.01, "Zr 5s": 0.012, "Zr 4d": 0.181, "Pb 6p": 0.611}}, "gap_eV": {"r²SCAN": 3.12, "HSE06": 3.706, "dielectric-dependent hybrid": 3.826, "that hybrid with spin–orbit coupling": 3.495}, "structure_before_relaxing_A": {"symbols": ["O", "O", "O", "O", "O", "O", "O", "O", "O", "O", "O", "O", "Zr", "Zr", "Zr", "Zr", "Pb", "Pb", "Pb", "Pb"], "cell": [[5.846, 0.0, 0.0], [0.0, 5.846, 0.0], [0.0, 0.0, 8.267]], "positions": [[1.31535, 1.60765, -0.206687], [4.23835, 1.31535, 0.206687], [1.60765, 4.53065, -0.206687], [4.53065, 4.23835, 0.206687], [0.292283, 0.0, 2.06675], [2.630717, 2.923, 2.06675], [1.31535, 1.60765, 4.340187], [4.23835, 1.31535, 3.926813], [1.60765, 4.53065, 4.340187], [4.53065, 4.23835, 3.926813], [-0.292283, 0.0, 6.20025], [3.215283, 2.923, 6.20025], [0.0, 0.0, 0.0], [2.923, 2.923, 0.0], [0.0, 0.0, 4.1335], [2.923, 2.923, 4.1335], [2.923, 0.0, 2.06675], [0.0, 2.923, 2.06675], [2.923, 0.0, 6.20025], [0.0, 2.923, 6.20025]]}, "structure_after_relaxing_A": {"symbols": ["O", "O", "O", "O", "O", "O", "O", "O", "O", "O", "O", "O", "Zr", "Zr", "Zr", "Zr", "Pb", "Pb", "Pb", "Pb"], "cell": [[5.846, 0.0, 0.0], [0.0, 5.846, 0.0], [0.0, 0.0, 8.258414]], "positions": [[1.268742, 1.652184, 7.945999], [4.191742, 1.270816, 0.312415], [1.654258, 4.575184, 7.945999], [4.577258, 4.193816, 0.312415], [0.409885, 0.046191, 2.064603], [2.513115, 2.969191, 2.064603], [1.268742, 1.652184, 4.441622], [4.191742, 1.270816, 3.816792], [1.654258, 4.575184, 4.441622], [4.577258, 4.193816, 3.816792], [5.436115, -0.046191, 6.19381], [3.332885, 2.876809, 6.19381], [0.0, -0.0, 0.0], [2.923, 2.923, 0.0], [0.0, -0.0, 4.129207], [2.923, 2.923, 4.129207], [2.966443, -0.073087, 2.064603], [-0.043443, 2.849913, 2.064603], [2.879557, 0.073087, 6.19381], [0.043443, 2.996087, 6.19381]]}}, {"material": "PbHfO₃", "is_an_ordered_model_of_an_alloy": false, "strains_along_the_cell_vectors_in_the_plane_percent": [0.55, 0.55], "principal_strains_in_the_plane_percent": [0.55, 0.55], "strain_along_the_growth_percent": -0.58, "mean_bonds_A": {"Hf–O": 2.092}, "mean_B_O_B_angles_degrees": {"in the plane": 160.4, "across the plane": 158.3}, "electronic_permittivity_r2scan": 5.76, "share_of_exact_exchange": 0.174, "orbitals_of_the_edges_r2scan": {"valence": {"O 2p": 0.768, "Pb 6s": 0.222, "Pb 6p": 0.006}, "conduction": {"O 2s": 0.148, "O 2p": 0.057, "Hf 5s": 0.01, "Hf 6s": 0.005, "Hf 5d": 0.056, "Pb 6p": 0.724}}, "gap_eV": {"r²SCAN": 2.919, "HSE06": 3.487, "dielectric-dependent hybrid": 3.643, "that hybrid with spin–orbit coupling": 3.298}, "structure_before_relaxing_A": {"symbols": ["O", "O", "O", "O", "O", "O", "O", "O", "O", "O", "O", "O", "Hf", "Hf", "Hf", "Hf", "Pb", "Pb", "Pb", "Pb"], "cell": [[5.846, 0.0, 0.0], [0.0, 5.846, 0.0], [0.0, 0.0, 8.194967]], "positions": [[1.31535, 1.60765, -0.20488], [4.23835, 1.31535, 0.20488], [1.60765, 4.53065, -0.20488], [4.53065, 4.23835, 0.20488], [0.292292, 0.0, 2.048742], [2.630708, 2.923, 2.048742], [1.31535, 1.60765, 4.302364], [4.23835, 1.31535, 3.892603], [1.60765, 4.53065, 4.302364], [4.53065, 4.23835, 3.892603], [-0.292292, 0.0, 6.146225], [3.215292, 2.923, 6.146225], [0.0, 0.0, 0.0], [2.923, 2.923, 0.0], [0.0, 0.0, 4.097483], [2.923, 2.923, 4.097483], [2.923, 0.0, 2.048742], [0.0, 2.923, 2.048742], [2.923, 0.0, 6.146225], [0.0, 2.923, 6.146225]]}, "structure_after_relaxing_A": {"symbols": ["O", "O", "O", "O", "O", "O", "O", "O", "O", "O", "O", "O", "Hf", "Hf", "Hf", "Hf", "Pb", "Pb", "Pb", "Pb"], "cell": [[5.846, 0.0, 0.0], [0.0, 5.846, 0.0], [0.0, 0.0, 8.174362]], "positions": [[1.330868, 1.590722, 7.867231], [4.253868, 1.332278, 0.307131], [1.592132, 4.513722, 7.867231], [4.515132, 4.255278, 0.307131], [0.391362, 0.021608, 2.043591], [2.531638, 2.944608, 2.043591], [1.330868, 1.590722, 4.394312], [4.253868, 1.332278, 3.78005], [1.592132, 4.513722, 4.394312], [4.515132, 4.255278, 3.78005], [5.454638, -0.021608, 6.130772], [3.314362, 2.901392, 6.130772], [0.0, -0.0, 0.0], [2.923, 2.923, 0.0], [-0.0, -0.0, 4.087181], [2.923, 2.923, 4.087181], [2.987396, -0.032701, 2.043591], [-0.064396, 2.890299, 2.043591], [2.858604, 0.032701, 6.130772], [0.064396, 2.955701, 6.130772]]}}], "superlattice": {"thicknesses_A": {"PbHfO₃": 22.5, "PbZrO₃": 26.8}, "atoms_held": [1, 3, 6, 8, 11, 14, 17, 20, 23, 26, 29, 31, 34, 36, 39, 42, 45, 48, 51, 53, 56, 59, 63, 66, 70, 73, 76, 79, 82, 85, 89, 92, 95, 98, 102, 105, 108, 111, 115, 118], "structure_before_relaxing_A": {"symbols": ["O", "O", "O", "O", "O", "O", "O", "O", "O", "O", "O", "O", "O", "O", "O", "O", "O", "O", "O", "O", "O", "O", "O", "O", "O", "O", "O", "O", "O", "O", "O", "O", "O", "Hf", "Hf", "Hf", "Hf", "Hf", "Hf", "Hf", "Hf", "Hf", "Hf", "Hf", "Pb", "Pb", "Pb", "Pb", "Pb", "Pb", "Pb", "Pb", "Pb", "Pb", "Pb", "O", "O", "O", "O", "O", "O", "O", "O", "O", "O", "O", "O", "O", "O", "O", "O", "O", "O", "O", "O", "O", "O", "O", "O", "O", "O", "O", "O", "O", "O", "O", "O", "O", "O", "O", "O", "O", "O", "O", "Zr", "Zr", "Zr", "Zr", "Zr", "Zr", "Zr", "Zr", "Zr", "Zr", "Zr", "Zr", "Zr", "Pb", "Pb", "Pb", "Pb", "Pb", "Pb", "Pb", "Pb", "Pb", "Pb", "Pb", "Pb", "Pb"], "cell": [[5.846, 0.0, 0.0], [0.0, 5.846, 0.0], [0.0, 0.0, 49.319341]], "positions": [[1.330868, 1.590722, 49.01221], [1.330868, 1.590722, 7.867231], [1.330868, 1.590722, 16.041593], [4.253868, 1.332278, 8.481493], [4.253868, 1.332278, 16.655855], [1.592132, 4.513722, 49.01221], [1.592132, 4.513722, 7.867231], [1.592132, 4.513722, 16.041593], [4.515132, 4.255278, 8.481493], [4.515132, 4.255278, 16.655855], [0.391362, 0.021608, 2.043591], [0.391362, 0.021608, 10.217953], [0.391362, 0.021608, 18.392315], [2.531638, 2.944608, 2.043591], [2.531638, 2.944608, 10.217953], [2.531638, 2.944608, 18.392315], [1.330868, 1.590722, 4.394312], [1.330868, 1.590722, 12.568674], [1.330868, 1.590722, 20.743036], [4.253868, 1.332278, 3.78005], [4.253868, 1.332278, 11.954412], [4.253868, 1.332278, 20.128774], [1.592132, 4.513722, 4.394312], [1.592132, 4.513722, 12.568674], [1.592132, 4.513722, 20.743036], [4.515132, 4.255278, 3.78005], [4.515132, 4.255278, 11.954412], [4.515132, 4.255278, 20.128774], [5.454638, 5.824392, 6.130772], [5.454638, 5.824392, 14.305134], [3.314362, 2.901392, 6.130772], [3.314362, 2.901392, 14.305134], [3.314362, 2.901392, 22.479496], [-0.0, -0.0, -0.0], [-0.0, -0.0, 8.174362], [-0.0, -0.0, 16.348724], [2.923, 2.923, 8.174362], [2.923, 2.923, 16.348724], [-0.0, -0.0, 4.087181], [-0.0, -0.0, 12.261543], [-0.0, -0.0, 20.435905], [2.923, 2.923, 4.087181], [2.923, 2.923, 12.261543], [2.923, 2.923, 20.435905], [2.987396, 5.813299, 2.043591], [2.987396, 5.813299, 10.217953], [2.987396, 5.813299, 18.392315], [5.781604, 2.890299, 2.043591], [5.781604, 2.890299, 10.217953], [5.781604, 2.890299, 18.392315], [2.858604, 0.032701, 6.130772], [2.858604, 0.032701, 14.305134], [0.064396, 2.955701, 6.130772], [0.064396, 2.955701, 14.305134], [0.064396, 2.955701, 22.479496], [1.268742, 1.652184, 24.231684], [1.268742, 1.652184, 32.490098], [1.268742, 1.652184, 40.748512], [4.191742, 1.270816, 24.856514], [4.191742, 1.270816, 33.114928], [4.191742, 1.270816, 41.373342], [4.191742, 1.270816, 0.312415], [1.654258, 4.575184, 24.231684], [1.654258, 4.575184, 32.490098], [1.654258, 4.575184, 40.748512], [4.577258, 4.193816, 24.856514], [4.577258, 4.193816, 33.114928], [4.577258, 4.193816, 41.373342], [4.577258, 4.193816, 0.312415], [0.409885, 0.046191, 26.608702], [0.409885, 0.046191, 34.867116], [0.409885, 0.046191, 43.12553], [2.513115, 2.969191, 26.608702], [2.513115, 2.969191, 34.867116], [2.513115, 2.969191, 43.12553], [1.268742, 1.652184, 28.985721], [1.268742, 1.652184, 37.244135], [1.268742, 1.652184, 45.502549], [4.191742, 1.270816, 28.360891], [4.191742, 1.270816, 36.619305], [4.191742, 1.270816, 44.877719], [1.654258, 4.575184, 28.985721], [1.654258, 4.575184, 37.244135], [1.654258, 4.575184, 45.502549], [4.577258, 4.193816, 28.360891], [4.577258, 4.193816, 36.619305], [4.577258, 4.193816, 44.877719], [5.436115, 5.799809, 22.479495], [5.436115, 5.799809, 30.737909], [5.436115, 5.799809, 38.996323], [5.436115, 5.799809, 47.254737], [3.332885, 2.876809, 30.737909], [3.332885, 2.876809, 38.996323], [3.332885, 2.876809, 47.254737], [-0.0, -0.0, 24.544099], [-0.0, -0.0, 32.802513], [-0.0, -0.0, 41.060927], [2.923, 2.923, 24.544099], [2.923, 2.923, 32.802513], [2.923, 2.923, 41.060927], [2.923, 2.923, 0.0], [-0.0, -0.0, 28.673306], [-0.0, -0.0, 36.93172], [-0.0, -0.0, 45.190134], [2.923, 2.923, 28.673306], [2.923, 2.923, 36.93172], [2.923, 2.923, 45.190134], [2.966443, 5.772913, 26.608702], [2.966443, 5.772913, 34.867116], [2.966443, 5.772913, 43.12553], [5.802557, 2.849913, 26.608702], [5.802557, 2.849913, 34.867116], [5.802557, 2.849913, 43.12553], [2.879557, 0.073087, 22.479495], [2.879557, 0.073087, 30.737909], [2.879557, 0.073087, 38.996323], [2.879557, 0.073087, 47.254737], [0.043443, 2.996087, 30.737909], [0.043443, 2.996087, 38.996323], [0.043443, 2.996087, 47.254737]]}, "structure_after_relaxing_A": {"symbols": ["O", "O", "O", "O", "O", "O", "O", "O", "O", "O", "O", "O", "O", "O", "O", "O", "O", "O", "O", "O", "O", "O", "O", "O", "O", "O", "O", "O", "O", "O", "O", "O", "O", "Hf", "Hf", "Hf", "Hf", "Hf", "Hf", "Hf", "Hf", "Hf", "Hf", "Hf", "Pb", "Pb", "Pb", "Pb", "Pb", "Pb", "Pb", "Pb", "Pb", "Pb", "Pb", "O", "O", "O", "O", "O", "O", "O", "O", "O", "O", "O", "O", "O", "O", "O", "O", "O", "O", "O", "O", "O", "O", "O", "O", "O", "O", "O", "O", "O", "O", "O", "O", "O", "O", "O", "O", "O", "O", "O", "Zr", "Zr", "Zr", "Zr", "Zr", "Zr", "Zr", "Zr", "Zr", "Zr", "Zr", "Zr", "Zr", "Pb", "Pb", "Pb", "Pb", "Pb", "Pb", "Pb", "Pb", "Pb", "Pb", "Pb", "Pb", "Pb"], "cell": [[5.846, 0.0, 0.0], [0.0, 5.846, 0.0], [0.0, 0.0, 49.319341]], "positions": [[1.249171, 1.650371, 49.053403], [1.330868, 1.590722, 7.867231], [1.343353, 1.584294, 16.059694], [4.253868, 1.332278, 8.481493], [4.26625, 1.34335, 16.634586], [1.591932, 4.541547, 49.070618], [1.592132, 4.513722, 7.867231], [1.606336, 4.524023, 16.03452], [4.515132, 4.255278, 8.481493], [4.51965, 4.256704, 16.630181], [0.324039, 0.185497, 2.039302], [0.391362, 0.021608, 10.217953], [0.394385, -0.13184, 18.386103], [2.526769, 2.763133, 2.051565], [2.531638, 2.944608, 10.217953], [2.585554, 3.090875, 18.390969], [1.325846, 1.584975, 4.395789], [1.330868, 1.590722, 12.568674], [1.36185, 1.569841, 20.671308], [4.249216, 1.337433, 3.798087], [4.253868, 1.332278, 11.954412], [4.290212, 1.362161, 20.183162], [1.557168, 4.486268, 4.362576], [1.592132, 4.513722, 12.568674], [1.622494, 4.530796, 20.70421], [4.484605, 4.281043, 3.832202], [4.515132, 4.255278, 11.954412], [4.537696, 4.250583, 20.145185], [5.448342, 5.92882, 6.133087], [5.454638, 5.824392, 14.305134], [3.284826, 2.801102, 6.130255], [3.314362, 2.901392, 14.305134], [3.313243, 3.09014, 22.476127], [0.015308, -0.038793, -0.008308], [0.0, 0.0, 8.174362], [-0.015961, 0.024592, 16.339664], [2.923, 2.923, 8.174362], [2.927934, 2.900877, 16.335517], [-0.005632, -0.038924, 4.100772], [0.0, 0.0, 12.261543], [-0.002116, 0.05363, 20.41757], [2.943747, 2.963822, 4.096693], [2.923, 2.923, 12.261543], [2.903751, 2.876186, 20.428383], [3.008075, 6.002021, 2.042735], [2.987396, 5.813299, 10.217953], [2.904264, 5.647048, 18.39941], [5.890775, 2.700022, 2.024246], [5.781604, 2.890299, 10.217953], [5.754037, 3.045991, 18.399386], [2.883276, 0.129866, 6.118633], [2.858604, 0.032701, 14.305134], [0.089049, 2.860482, 6.115014], [0.064396, 2.955701, 14.305134], [-0.074147, 3.16148, 22.489776], [1.289649, 1.642085, 24.305697], [1.268742, 1.652184, 32.490098], [1.256571, 1.658035, 40.747126], [4.210615, 1.275809, 24.783444], [4.191742, 1.270816, 33.114928], [4.182305, 1.264834, 41.335477], [4.195642, 1.286029, 0.265451], [1.703231, 4.603683, 24.2847], [1.654258, 4.575184, 32.490098], [1.638361, 4.563424, 40.770931], [4.633911, 4.155546, 24.789559], [4.577258, 4.193816, 33.114928], [4.572057, 4.195999, 41.34704], [4.527358, 4.252709, 0.235202], [0.39967, -0.172307, 26.608497], [0.409885, 0.046191, 34.867116], [0.337842, 0.184292, 43.13001], [2.605432, 3.124032, 26.605259], [2.513115, 2.969191, 34.867116], [2.522339, 2.769838, 43.120442], [1.306497, 1.624989, 28.948202], [1.268742, 1.652184, 37.244135], [1.233816, 1.673538, 45.459673], [4.218391, 1.28685, 28.414916], [4.191742, 1.270816, 36.619305], [4.147041, 1.241562, 44.930551], [1.678041, 4.582163, 28.970279], [1.654258, 4.575184, 37.244135], [1.634079, 4.564573, 45.427966], [4.600315, 4.1832, 28.395869], [4.577258, 4.193816, 36.619305], [4.558688, 4.203294, 44.938922], [5.540902, 5.649622, 22.4793], [5.474813, 5.703213, 30.734185], [5.436115, 5.799809, 38.996323], [5.454765, 6.011489, 47.261302], [3.34179, 2.98958, 30.741929], [3.332885, 2.876809, 38.996323], [3.234914, 2.723041, 47.249966], [-0.013734, 0.052006, 24.545694], [0.0, 0.0, 32.802513], [-0.004899, -0.015158, 41.047818], [2.910712, 2.870645, 24.536066], [2.923, 2.923, 32.802513], [2.942858, 2.951494, 41.049685], [2.931619, 2.991536, 0.002108], [-0.021925, 0.040091, 28.677389], [0.0, 0.0, 36.93172], [0.016927, -0.04373, 45.194177], [2.928581, 2.889808, 28.690002], [2.923, 2.923, 36.93172], [2.932845, 2.97556, 45.177321], [2.847863, 5.617007, 26.599034], [2.966443, 5.772913, 34.867116], [2.987715, 5.968978, 43.131614], [5.776235, 3.060612, 26.602697], [5.802557, 2.849913, 34.867116], [5.894423, 2.726007, 43.129375], [2.835407, -0.149572, 22.466894], [2.848424, -0.024008, 30.723314], [2.879557, 0.073087, 38.996323], [3.001503, 0.246625, 47.244659], [0.007952, 3.079863, 30.725572], [0.043443, 2.996087, 38.996323], [0.082665, 2.78626, 47.2615]]}}, "run_times": ["r²SCAN relaxation of a strained layer in the DFT code, 4 runs (20 atoms): 27 to 155 s each on 16 vCPUs (AMD EPYC, Intel Xeon).", "r²SCAN bands and permittivity of a strained layer in the DFT code, 2 runs (20 atoms): 106 to 154 s each on 16 vCPUs (Intel Xeon).", "r²SCAN, HSE06, dielectric-dependent hybrid and spin–orbit levels of a strained layer in the DFT code, 2 runs (20 atoms): 105 to 349 s each on 16 vCPUs (AMD EPYC).", "r²SCAN relaxation of the superlattice (120 atoms): 522 s on 16 vCPUs (Intel Xeon)."]}